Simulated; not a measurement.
{"material": "amorphous SiO₂/largely crystalline HfO₂ with an oxide layer of 75% In and 25% Ta", "family": "dipole layers between amorphous silica and largely crystalline hafnia", "design": {"dopant": "Ta", "codopant": "In", "share": 75}, "added_cations_1e14_per_cm2": {"In": 5.44, "Ta": 1.81}, "method": "Learned potentials made this structure. NEP89 quenched the two films, and PET-MAD relaxed them, and then, with every mass set to 25 u, melted the middle of the stack at 5000 K, held it at 3200 K for 4.5 ps, cooled it to 1400 K in 9 ps and then to 100 K, and relaxed it. r²SCAN at 500 eV (PAW, Γ point, dipole correction) then relaxed it for up to 12 steps, towards 0.12 eV/Å. Atoms tagged 0 stayed where the potentials put them, and those tagged 2 moved as one body. The undoped stacks' and crystalline oxides' values were calculated beforehand in the DFT code, with the same PAW files. A threshold shift is the vacuum step of a blank, which is the same stack with a layer of HfO₂, less this stack's.", "check_against_measurements": "This method missed its check: for six elements, differences between mean shifts were 0.32 V off, where 0.25 was allowed and predicting no change gives 0.44. That supports a large change's direction, and not its size. The other quantities are unchecked. No measured shift was compared for In.", "limits": "There is no silicon channel, gate metal or fixed charge, and the layer was put at the interface by hand. The potentials have no explicit long-range electrostatics. PET-MAD's energies favour large dipoles more than r²SCAN's do, so it probably exaggerates differences between layers. The slab's free faces can set its gap. The melt's height is fixed by an assumed volume for each oxide, which the added thickness mostly repeats.", "note": "This is one small glass. Its step scatters from glass to glass by 0.6 to 1.2 V, depending on the layer, so only the mean of many is a prediction. A state's shares are as the DFT code divides it among the atoms, and another division would give other shares.", "zero_of_the_shifts": "The blank only adds HfO₂ to HfO₂, which should shift nothing, yet its vacuum step lies 0.26 ± 0.05 V from that of the stack with no layer, for an unknown cause. So the zero of these shifts is unsure by about that much, and those from the blank were mostly more negative than the measured ones. This layer's mean shift is negative from the blank and positive from the stack with no layer, so the calculation doesn't show which way it moves a threshold.", "threshold_shift_of_all_cells_V": {"mean": -0.159, "standard_error": 0.066, "cells": 127, "mean_from_the_stack_with_no_layer": 0.106}, "r2SCAN": {"vacuum_step_hafnia_less_silica_eV": -1.016, "slab_gap_eV": 3.308, "highest_filled_state_shares": {"O": 0.94, "Si": 0.0, "Hf": 0.06, "In": 0.0, "Ta": 0.0}, "lowest_empty_state_shares": {"O": 0.54, "Si": 0.03, "Hf": 0.07, "In": 0.33, "Ta": 0.02}, "threshold_shift_V": -0.601, "largest_force_left_eV_per_angstrom": 0.207, "dopants": {"In": {"effective_coordination_number": 4.85, "oxygen_bond_angstrom": 2.131, "share_of_its_oxygens_on_Si": 0.37, "share_of_its_oxygens_on_Hf": 0.67}, "Ta": {"effective_coordination_number": 4.36, "oxygen_bond_angstrom": 1.884, "share_of_its_oxygens_on_Si": 0.0, "share_of_its_oxygens_on_Hf": 0.78}}, "Si_O_Si_bridges": 43, "oxygens_on_one_Si": 10, "O_O_bonds": 0}, "structure_from_the_learned_potentials": {"cell_angstrom": [10.5, 10.5, 29.0], "elements": "O O O O Si O Si O O O O O Si O O Si Si Si O Si Si O O O Si O Si O O Si O O O Si O O O O O Si Si O O Si O O O O O Si Si O O O O O O Si Si O Si O O O Si Si O O Si O O Si O O Hf Hf O O O O O O O O O Hf Hf O Hf O Hf Hf Hf Hf O O Hf O Hf O O O O O O O O Hf Hf O Hf Hf Hf O O O Hf O O O O O O Hf O Hf O O O O O O Hf Hf O O O Hf O O O O Hf Hf In In In O O In O O O O O Ta O In O In O O O O O Ta", "tags": "1011000011011110101110010000111011011111000100010111010000001110010100101121121211222112121112222122121112122222112222212112111112122121111222121111111111111111111111", "positions_angstrom": [[5.381, 7.568, 9.946], [8.443, 6.073, 7.761], [9.196, 5.618, 16.427], [5.321, 9.339, 12.077], [9.724, 2.888, 8.242], [2.887, 0.908, 7.947], [4.263, 3.494, 6.914], [10.034, 6.24, 5.751], [0.767, 9.324, 10.02], [2.389, 9.972, 11.899], [4.219, 4.968, 6.248], [10.132, 6.59, 10.058], [3.524, 1.792, 9.134], [6.28, 5.676, 12.235], [0.711, 4.881, 11.869], [7.697, 0.242, 5.772], [2.639, 1.092, 11.855], [8.454, 5.959, 6.128], [7.0, 1.509, 11.342], [4.9, 4.829, 11.862], [7.631, 6.264, 11.603], [3.634, 6.554, 8.109], [2.22, 6.694, 5.945], [9.008, 2.506, 12.53], [1.938, 1.7, 6.86], [7.77, 4.581, 5.537], [6.352, 8.117, 6.032], [4.83, 7.526, 5.887], [7.858, 5.494, 10.196], [5.476, 1.902, 11.08], [9.122, 9.144, 16.434], [3.028, 2.708, 6.158], [8.909, 8.783, 8.889], [9.126, 5.664, 9.168], [8.655, 2.882, 7.055], [9.144, 2.096, 9.65], [9.057, 6.355, 12.42], [5.365, 3.488, 11.075], [2.481, 1.779, 10.386], [8.654, 1.571, 11.157], [7.491, 9.409, 8.415], [9.236, 10.458, 5.328], [0.541, 7.594, 7.846], [1.781, 8.687, 11.095], [6.641, 9.567, 5.299], [3.904, 3.24, 8.507], [10.012, 4.357, 8.877], [6.695, 9.765, 9.771], [6.643, 8.289, 7.614], [3.949, 6.85, 9.699], [9.993, 4.237, 16.113], [2.884, 7.929, 10.221], [7.672, 0.173, 7.406], [0.997, 7.574, 11.984], [0.144, 10.117, 7.613], [0.609, 8.67, 5.444], [5.844, 3.1, 6.744], [0.024, 8.908, 8.694], [0.727, 7.261, 6.245], [7.322, 1.73, 5.22], [0.05, 6.29, 11.631], [9.186, 0.09, 11.43], [3.985, 5.599, 10.739], [1.306, 0.767, 5.688], [0.179, 10.134, 5.983], [6.062, 8.726, 10.833], [0.671, 2.4, 7.661], [8.835, 3.125, 15.815], [3.73, 6.478, 6.512], [7.495, 7.1, 5.486], [4.934, 1.241, 9.705], [7.357, 3.101, 6.126], [6.994, 9.571, 17.939], [5.069, 8.805, 20.122], [7.489, 7.196, 23.352], [9.092, 5.529, 18.608], [10.405, 3.756, 17.683], [8.636, 1.946, 23.78], [5.02, 1.923, 20.082], [8.963, 3.697, 21.967], [7.573, 5.498, 20.024], [10.396, 9.044, 20.14], [3.386, 5.442, 23.778], [0.989, 3.693, 21.774], [0.95, 8.945, 23.733], [6.407, 7.203, 19.643], [8.693, 2.043, 17.797], [8.638, 8.944, 23.78], [6.428, 3.76, 19.685], [6.237, 3.698, 21.767], [3.927, 5.623, 18.04], [6.978, 9.522, 15.968], [1.49, 7.426, 19.46], [7.489, 3.696, 23.354], [3.392, 8.949, 23.776], [6.196, 8.947, 23.721], [4.828, 8.948, 22.247], [2.163, 9.432, 19.055], [10.08, 8.946, 22.258], [3.391, 1.946, 23.776], [7.859, 3.886, 18.218], [3.708, 3.696, 21.959], [3.897, 2.174, 16.376], [7.599, 1.083, 16.376], [3.596, 4.933, 16.255], [3.712, 7.196, 21.967], [10.329, 2.078, 20.123], [4.828, 1.948, 22.247], [7.492, 0.195, 23.353], [0.947, 1.947, 23.735], [10.08, 1.947, 22.259], [2.242, 3.694, 23.357], [6.215, 10.45, 19.64], [10.436, 7.295, 18.312], [8.961, 7.199, 21.962], [6.192, 5.447, 23.724], [2.242, 7.196, 23.358], [6.238, 7.194, 21.765], [0.991, 7.199, 21.773], [2.291, 5.425, 19.294], [3.712, 0.199, 21.96], [2.916, 7.39, 17.899], [9.912, 0.976, 14.784], [2.246, 0.196, 23.358], [7.943, 7.141, 18.157], [9.001, 8.872, 18.559], [5.946, 2.066, 14.238], [4.951, 9.703, 15.577], [7.685, 8.922, 20.117], [0.944, 5.45, 23.725], [9.901, 0.344, 18.217], [8.634, 5.449, 23.777], [4.825, 5.446, 22.249], [4.633, 3.721, 15.081], [6.196, 1.949, 23.72], [7.396, 1.677, 19.264], [5.057, 5.498, 20.062], [7.946, 1.871, 14.51], [0.566, 4.196, 14.951], [8.964, 0.196, 21.967], [0.99, 0.195, 21.778], [6.239, 0.195, 21.767], [0.865, 0.333, 19.654], [10.076, 5.449, 22.253], [7.093, 6.196, 16.202], [0.444, 3.314, 13.12], [1.096, 3.737, 19.631], [6.33, 4.494, 15.46], [7.154, 7.819, 15.033], [3.404, 9.262, 17.184], [1.744, 9.784, 16.052], [4.181, 4.433, 13.235], [4.302, 1.321, 12.186], [4.944, 3.685, 18.264], [10.313, 5.382, 20.15], [4.001, 1.992, 18.218], [10.272, 8.805, 13.889], [8.634, 9.15, 12.76], [4.624, 0.207, 18.196], [5.217, 0.106, 13.717], [5.575, 6.731, 17.743], [2.247, 1.962, 18.938], [7.431, 10.361, 14.016], [1.806, 1.826, 12.971], [7.415, 7.927, 11.481], [0.019, 9.843, 15.379]]}, "structure_after_r2SCAN": {"cell_angstrom": [10.5, 10.5, 29.0], "elements": "O O O O Si O Si O O O O O Si O O Si Si Si O Si Si O O O Si O Si O O Si O O O Si O O O O O Si Si O O Si O O O O O Si Si O O O O O O Si Si O Si O O O Si Si O O Si O O Si O O Hf Hf O O O O O O O O O Hf Hf O Hf O Hf Hf Hf Hf O O Hf O Hf O O O O O O O O Hf Hf O Hf Hf Hf O O O Hf O O O O O O Hf O Hf O O O O O O Hf Hf O O O Hf O O O O Hf Hf In In In O O In O O O O O Ta O In O In O O O O O Ta", "tags": "1011000011011110101110010000111011011111000100010111010000001110010100101121121211222112121112222122121112122222112222212112111112122121111222121111111111111111111111", "positions_angstrom": [[5.381, 7.644, 10.019], [8.443, 6.073, 7.761], [9.838, 6.184, 16.008], [5.624, 9.381, 12.192], [9.724, 2.888, 8.242], [2.887, 0.908, 7.947], [4.263, 3.494, 6.914], [10.034, 6.24, 5.751], [0.755, 9.288, 10.044], [2.581, 9.875, 11.793], [4.219, 4.968, 6.248], [10.149, 6.577, 10.058], [3.558, 1.783, 9.11], [6.329, 5.721, 12.16], [0.791, 4.772, 11.74], [7.697, 0.242, 5.772], [2.822, 0.982, 11.816], [8.454, 5.959, 6.128], [7.076, 1.547, 11.264], [4.993, 4.852, 11.706], [7.725, 6.262, 11.568], [3.634, 6.554, 8.109], [2.22, 6.694, 5.945], [9.132, 2.654, 12.35], [1.938, 1.7, 6.86], [7.77, 4.581, 5.537], [6.352, 8.117, 6.032], [4.83, 7.526, 5.887], [7.877, 5.474, 10.165], [5.581, 1.941, 10.929], [9.777, 9.8, 16.045], [3.028, 2.708, 6.158], [8.91, 8.765, 8.858], [9.143, 5.664, 9.154], [8.655, 2.882, 7.055], [9.174, 2.071, 9.583], [9.131, 6.207, 12.418], [5.478, 3.525, 10.918], [2.571, 1.744, 10.398], [8.73, 1.596, 11.104], [7.491, 9.409, 8.415], [9.236, 10.458, 5.328], [0.541, 7.594, 7.846], [1.792, 8.629, 11.09], [6.641, 9.567, 5.299], [3.904, 3.24, 8.507], [10.012, 4.357, 8.877], [6.738, 9.785, 9.778], [6.643, 8.289, 7.614], [3.987, 6.887, 9.671], [10.617, 4.765, 15.763], [2.84, 7.869, 10.161], [7.672, 0.173, 7.406], [1.038, 7.492, 11.989], [0.144, 10.117, 7.613], [0.609, 8.67, 5.444], [5.844, 3.1, 6.744], [0.024, 8.908, 8.694], [0.727, 7.261, 6.245], [7.322, 1.73, 5.22], [0.12, 6.19, 11.598], [9.22, 0.106, 11.362], [4.045, 5.586, 10.622], [1.306, 0.767, 5.688], [0.179, 10.134, 5.983], [6.207, 8.732, 10.88], [0.671, 2.4, 7.661], [9.403, 3.698, 15.537], [3.73, 6.478, 6.512], [7.495, 7.1, 5.486], [5.009, 1.25, 9.586], [7.357, 3.101, 6.126], [7.668, 10.137, 17.666], [5.795, 9.441, 19.749], [8.209, 7.852, 22.979], [9.777, 6.174, 18.218], [11.042, 4.365, 17.346], [9.357, 2.603, 23.407], [5.716, 2.594, 19.746], [9.683, 4.354, 21.594], [8.294, 6.164, 19.652], [11.119, 9.649, 19.77], [4.107, 6.099, 23.405], [1.709, 4.35, 21.401], [1.67, 9.602, 23.36], [7.151, 7.869, 19.25], [9.352, 2.651, 17.48], [9.358, 9.601, 23.407], [7.108, 4.429, 19.312], [6.958, 4.355, 21.395], [4.646, 6.255, 17.679], [7.636, 10.013, 15.726], [2.165, 8.012, 19.108], [8.209, 4.352, 22.981], [4.113, 9.606, 23.404], [6.917, 9.604, 23.348], [5.549, 9.605, 21.874], [2.817, 10.106, 18.642], [10.801, 9.603, 21.885], [4.112, 2.603, 23.403], [8.511, 4.531, 17.852], [4.428, 4.352, 21.586], [4.309, 2.735, 16.144], [8.11, 1.651, 16.165], [4.325, 5.594, 15.89], [4.433, 7.853, 21.594], [10.98, 2.73, 19.737], [5.548, 2.604, 21.874], [8.212, 0.851, 22.98], [1.668, 2.604, 23.362], [10.8, 2.604, 21.886], [2.962, 4.351, 22.984], [6.93, 11.099, 19.303], [11.176, 7.921, 17.884], [9.681, 7.856, 21.589], [6.912, 6.103, 23.351], [2.962, 7.852, 22.985], [6.959, 7.851, 21.393], [1.711, 7.855, 21.4], [2.992, 6.02, 18.913], [4.432, 0.855, 21.587], [3.688, 8.03, 17.649], [10.356, 1.677, 14.511], [2.967, 0.852, 22.986], [8.683, 7.798, 17.772], [9.739, 9.49, 18.191], [6.186, 2.418, 14.035], [5.578, 10.04, 15.455], [8.438, 9.549, 19.779], [1.664, 6.107, 23.352], [10.566, 0.967, 17.858], [9.355, 6.105, 23.404], [5.546, 6.102, 21.876], [5.102, 4.12, 14.836], [6.916, 2.605, 23.348], [8.086, 2.329, 18.96], [5.772, 6.152, 19.66], [8.184, 2.533, 14.339], [1.198, 4.564, 14.633], [9.685, 0.852, 21.595], [1.711, 0.852, 21.405], [6.96, 0.852, 21.394], [1.528, 0.974, 19.302], [10.796, 6.106, 21.88], [7.728, 6.52, 15.68], [0.732, 3.243, 13.098], [1.766, 4.378, 19.268], [7.024, 4.718, 14.912], [7.872, 8.303, 14.585], [3.989, 9.917, 16.854], [2.354, 10.37, 15.613], [4.26, 4.471, 13.072], [4.469, 1.327, 12.064], [5.626, 4.277, 17.875], [11.039, 6.086, 19.755], [4.648, 2.599, 17.971], [10.751, 9.434, 13.521], [8.803, 9.233, 12.824], [5.326, 0.862, 17.881], [5.662, 0.411, 13.578], [6.394, 7.194, 17.269], [2.914, 2.574, 18.709], [7.848, 10.926, 13.877], [2.003, 1.63, 13.001], [7.584, 7.914, 11.428], [0.629, 10.528, 14.926]]}, "run_times": ["melt and quench of 2 cells with the learned potential PET-MAD, 64 runs (166 atoms): 2,047 to 6,101 s each on 4 vCPUs (AMD EPYC, Intel Xeon).", "r²SCAN relaxation, 128 runs (166 atoms): 127 to 1,337 s each on 16 vCPUs (AMD EPYC, Intel Xeon).", "HSE06 single point, 4 runs (166 atoms): 655 to 1,292 s each on 16 vCPUs (AMD EPYC, Intel Xeon)."]}